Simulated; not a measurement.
{"fragment": "CH3C(CH2)N", "formula": "C3H5N", "face": "NiAl(110)", "about": "Part of a network of reactions for the thermal atomic layer deposition of NiAl on itself. The slab was cut from the crystal at rev-vdW-DF2's lattice (a = 2.881 Å), and is 6.2 Å thick, with its lowest 50% of atoms held and Al and Ni outermost. In rev-vdW-DF2 it had the lowest surface energy of 8 endings of 5 low-index faces that aren't polar, each in its smallest cell, at chemical potentials midway between those of the film's equilibria with its two neighbouring solids. In rev-vdW-DF2's tests of this slab with Cl, CO and an adatom, a finer k-mesh than the energies' moved an energy of adsorption by up to 0.02 eV (1.2%), a wider cell (where the site was the same) by 0.01 eV (1.1%), and more held layers by 0.04 eV (2.9%), where the percentages are of those energies' mean size.", "method": "Plane-wave PAW DFT. rev-vdW-DF2 made the structures and vibrations, from starts that learned potentials proposed, and r²SCAN+rVV10, optB88-vdW and RPBE are single points on those structures. optB88-vdW is close kin to rev-vdW-DF2, so their agreement shows little, and RPBE has no dispersion, so it binds large fragments too weakly. A star marks what is adsorbed. Each fragment is alone in its cell on a clean face, where a film that grows is crowded and rough. Energies are electronic, with no zero-point energy unless they say so. The slab is Al32Ni32, with its lowest 32 atoms held, in a cell of 0.94 nm² by 22.5 Å, with a dipole correction. Its k-mesh is 2×2 shifted for structures and 3×3 for energies, which are extrapolated from a Gaussian smearing of 0.2 eV. Each energy had a search for lower electronic states. rev-vdW-DF2's also tested for a magnet, and the other methods have spin only where it found one. Free molecules and solids were relaxed in rev-vdW-DF2 too, in cells and meshes of their own, and each method has one cutoff for them and the slab. Atoms count as bonded within 1.22 times the sum of their covalent radii plus 0.1 Å, and hollows of different stacking aren't told apart. Wavenumbers are with the slab held still, so by the reduced mass the stretch of a bond to one of its atoms is too low, by up to about half where that atom is much the lighter.", "search": "The learned potential PET-MAD relaxed 56 starts, which were made by docking it at random sites. It then tried 32 changes to the lowest. Another learned potential relaxed 96 more starts. DFT relaxed 5 of the proposed structures.", "known_errors": ["Against 9 binding energies of H, O and small molecules on Ru, Rh and Ir, derived from measurements, the mean absolute error was 0.33 eV (29% of the mean size) in rev-vdW-DF2, 0.49 (43%) in r²SCAN+rVV10, 0.33 (29%) in optB88-vdW and 0.29 (25%) in RPBE. In rev-vdW-DF2, all of them were too strong. RPBE's error is mostly that of NH₃ and two alkanes, which it binds too weakly or not at all. In rev-vdW-DF2, 7 differences between them of over 0.2 eV (0.61 on average) were 25% off, and 100% had the right sign. So rev-vdW-DF2 missed our pass mark (0.2 eV and 25%, with differences under 50% off and 85% right in sign). Trends between faces are barely tested. No measured case had a halogen, a precursor or a large ligand, or was on Mo or a compound.", "A random 75 early fragments were searched again, about three times as hard and from another seed. In rev-vdW-DF2 that found a state over 0.1 eV lower (3% of a mean formation energy) in 6 of them, by at most 0.8 eV. The larger ones among them had had about 50 to 65 starts on PET-MAD, where later ones have 112."], "first_starts_that_became_something_else_on_PET-MAD": {"cyclo[C(CH3)CH2N]*": 3}, "formation_energy_eV": {"reaction": "3 CH4(g) + NH3(g) → CH3C(CH2)N* + 5 H2(g)", "rev-vdW-DF2": 2.68, "r²SCAN+rVV10": 2.99, "optB88-vdW": 2.58, "RPBE": 4.17, "range": "1.59 eV, 51% of their mean size (0.41 eV without RPBE)", "signs": "agree"}, "in_rev-vdW-DF2": {"bonded": "C to 1 Al; C to 1 Ni; N to 1 Al and 2 Ni", "bonds_to_the_slab_Å": {"C1–Al(s)": [2.05], "C4–Ni(s)": [2.27], "N9–Al(s)": [1.86], "N9–Ni(s)": [1.97, 2.08]}, "own_bonds_Å": {"C1–H2": 1.1, "C1–H3": 1.1, "C1–C4": 1.49, "C4–C5": 1.51, "C5–H6": 1.1, "C5–H7": 1.1, "C5–H8": 1.1, "C4–N9": 1.34}, "bader_charge_e": -1.5, "bader_charges_e": {"C1": -0.56, "H2": 0.0, "H3": 0.02, "C4": 0.47, "C5": 0.02, "H6": 0.02, "H7": 0.0, "H8": 0.02, "N9": -1.5}, "work_function_eV": {"clean": 4.89, "with_it": 4.35}, "d_band_centre_of_the_bonded_atoms_when_clean_eV": -1.53, "largest_move_of_a_slab_atom_Å": 0.24, "poses_and_their_eV_above_it_on_the_structures_mesh": [["C to 1 Al; C to 1 Ni; N to 1 Al and 2 Ni", 0.0], ["N to 2 Al and 1 Ni", 0.05], ["C to 1 Al and 1 Ni; C to 1 Ni; N to 2 Al and 1 Ni", 0.09], ["C to 1 Ni (×2); N to 2 Al and 1 Ni", 0.18], ["C to 1 Al and 1 Ni; C to 1 Ni; N to 1 Al and 2 Ni", 0.42]], "structure_Å": "C1 0.00 0.00 2.13; H2 0.07 -0.90 2.75; H3 0.62 0.80 2.58; C4 -1.40 0.47 1.93; C5 -2.44 0.14 2.96; H6 -2.17 0.64 3.90; H7 -3.45 0.48 2.66; H8 -2.47 -0.94 3.17; N9 -1.61 1.43 1.02; Al(s) 0.64 -0.25 0.20; Ni(s) -2.08 -0.25 -0.12; Al(s) -2.96 2.27 0.05; Ni(s) -0.24 2.24 -0.13"}, "run_times": ["a search for a fragment's poses with the learned potential PET-MAD (73 atoms): 148 s on 16 vCPUs (AMD EPYC).", "relaxations with a learned potential, and not DFT (73 atoms): 17 s on one shared H100.", "rev-vdW-DF2 relaxation of a slab, 6 runs (64 to 73 atoms): 23 to 83 s each on 16 vCPUs (AMD EPYC).", "rev-vdW-DF2 single point on a slab, with a search for lower electronic states, 4 runs (64 to 73 atoms): 11 to 195 s each on 16 vCPUs (AMD EPYC).", "r²SCAN+rVV10 single point on a slab, with a search for lower electronic states, 2 runs (64 to 73 atoms): 71 to 75 s each on 16 vCPUs (AMD EPYC).", "optB88-vdW single point on a slab, with a search for lower electronic states, 2 runs (64 to 73 atoms): 18 to 26 s each on 16 vCPUs (AMD EPYC).", "RPBE single point on a slab, with a search for lower electronic states, 2 runs (64 to 73 atoms): 17 to 23 s each on 16 vCPUs (AMD EPYC).", "rev-vdW-DF2 force constants of an adsorbate by finite differences in the DFT code, 2 runs (73 atoms): 230 to 232 s each on 16 vCPUs (AMD EPYC)."]}